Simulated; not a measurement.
{"film": "amorphous In–Ga–Zn oxide (In:Ga:Zn = 3:2:1)", "defect": "an oxygen vacancy", "method": "Plane-wave PAW DFT in VASP 6.6.1, with the potentials In_d, Ga_d_GW, Zn, O and H, at 450 eV, in a periodic amorphous cell of about 72 metal atoms, made self-consistent at the one k-point (¼, ¼, ¼). Each run begins with a rough one in PBEsol, which in a charged cell gives a BRMIX warning, as it starts from neutral atoms. Every run is a single point at a structure that r²SCAN relaxed in our DFT code, in a cell that a learned potential had quenched. A defect's structure is a minimum from a search about one site. It needn't be the lowest there, nor its charge the stable one. The cell has one defect for about 100 O, and a uniform background cancels any charge. Its O are matched to the perfect film's by the least movement, which also names any vacant site, and a distance from the defect is from the nearest of that site and its H. r²SCAN and LAK are meta-GGAs, and HSE06 is a screened hybrid. A shift is a core electron's binding energy, as XPS sees it, less its element's mean in the perfect cell. An initial-state shift has no hole, and is that of the depth of r²SCAN's 1s level, for the metals too. A shift with the hole comes from the cost in total energy of taking an electron from one atom's O 1s, In 3d, Ga 2p or Zn 2p shell and out of the cell, while the valence electrons relax, without spin, and the atoms and the other core electrons are held. That cost less the 1s level's depth is set against its mean over eight O, or two atoms of that metal, drawn at random from the perfect cell, and the difference is added to the initial-state shift. A defect's cell is aligned with the perfect one on the levels of the half of the atoms that lie furthest from the defect. The atoms described are any hydroxyl's O, the nearest metal to any H on metal and, where electrons are trapped, the nearby metal or pair of metals whose spheres gain most s electrons in r²SCAN. Beside an H, those must also match the metals that hold the electrons in our DFT code. If that leaves no O or no metal, the most changed one is added, which is that within 4 Å whose 1s level the defect moves most, up or down. In, Ga and Zn count as bonded to O within 2.65, 2.35 and 2.5 Å, and to H within 2.45, 2.2 and 2.25, and H to O within 1.3.", "film's_making": "The film is modelled by 8 cubic, periodic and stoichiometric cells of 174 atoms, with no surface and no hydrogen of their own. A learned potential cooled each from a melt, at 10 K/ps from 1,900 to 700 K, at no pressure. r²SCAN relaxed the cells to zero pressure, though a cube keeps a shear stress of about 1 GPa, and aged them: it put a vacancy (neutral, and +2) or a proton at each O, or a hydride beside each metal atom, relaxed, undid that and relaxed again, and kept any form that was over 0.04 eV lower with no O–O or metal–metal bond. A wider search can still find lower ones. A sputtered or ALD film isn't made so, and its structure may differ.", "known_errors": "An initial-state shift can have the wrong sign beside a defect: in our first 450 or so defects, r²SCAN's hole added 0.4 to 1.0 eV at a hydroxyl, and took 0.3 to 1.0 eV from a metal with trapped electrons, 0.2 ± 0.1 from a hydride's metal and 0.1 ± 0.2 from an O beside a vacancy. Beside a charged defect that was alone, with no free carriers, the shifts would be roughly 0.2 eV higher for each positive charge and lower for each negative one, which can be 100% of them, and that isn't added. The few drawn atoms leave the zero of the shifts with a hole unsure by about 0.04 eV, or 8% of a shift of 0.5 eV. In five defects' cells, a cutoff of 600 eV or four k-points moved r²SCAN's shifts by at most 0.01 eV, or 2% of their mean size. Between gases, such shifts were within about 5% of those of PySCF with all electrons, though each metal had only two or three gases. No larger cell was tried, and no second code has repeated a film.", "lab_check": "Against hydroxyls' measured O 1s shifts in eight crystalline hydroxides and oxyhydroxides, r²SCAN's were 14% (0.16 eV) off on average, mostly too small, which passes our bar of 25%. LAK's and HSE06's were 12% off. In amorphous InGaZnO₄, ZnGa₂O₄ and ZnAl₂O₄, seven separations of O 1s from a metal's line, less the same in that metal's own oxide, were 92% (0.23 eV) off in r²SCAN, which misses that bar, though the sources themselves scatter by 0.1 to 0.3 eV. The shifts of metal–metal bonds in GaSe and InSe had the right sign and were 33% too small, but are too few for a test. No shift at a vacancy or a hydride was checked.", "series": "XPS shifts: oxygen vacancies in amorphous In–Ga–Zn oxide (In:Ga:Zn = 3:2:1)", "cell": {"name": "cell 1, site 94", "atoms_with_no_defect": "In36 Ga24 Zn12 O102", "side_Å": 13.07, "film's_density_g/cm³": 6.15}, "charge": "+2", "metals_about_the_vacant_site_in_the_perfect_film": "In2Ga", "atoms_within_4_Å_of_the_defect_or_described_below,_by_their_numbers_in_this_cell,_xyz_in_Å": "the vacant site: 0.00 0.00 0.00; O 139: -1.05 0.37 -1.82; In 18: 1.86 1.17 -0.01; Ga 44: -1.30 1.79 -0.68; O 143: 0.25 2.56 -0.10; In 5: -0.62 -2.55 -0.06; O 84: -2.48 0.97 0.49; O 116: 0.71 -2.30 -1.54; O 121: 2.08 0.42 -1.98; O 90: 1.53 1.50 2.08; In 22: 0.57 -0.66 -2.86; O 149: 3.11 -0.55 0.37; O 87: -0.83 -0.73 3.01; O 108: -2.45 -2.00 -1.03; Ga 59: -2.74 -0.41 -1.91; In 23: -2.75 -0.17 2.36; O 95: -1.61 -2.83 1.61; O 140: 1.52 -3.17 0.98; Ga 53: 2.71 -1.85 1.62; Zn 71: 0.57 3.28 1.81; In 16: 0.80 0.03 3.88", "atoms": [{"line": "O 1s of atom 143", "is": "the most changed O within 4 Å", "neighbours_(and_how_many_O_each_metal_has)": "Ga at 1.83 Å (4 O), Zn at 2.06 Å (4 O), In at 2.14 Å (5 O), Zn at 2.16 Å (5 O)", "from_the_defect_Å": 2.58, "in_the_perfect_film": "Ga at 1.87 Å (5 O), Zn at 2.02 Å (4 O), Zn at 2.03 Å (5 O), In at 2.20 Å (6 O)", "moved_from_there_Å": 0.09, "initial-state_shift_in_r²SCAN_eV": 0.55, "of_which_the_change_from_the_perfect_film_eV": 0.63, "shift_with_the_hole_eV": {"r²SCAN": 0.6, "LAK": 0.61, "HSE06": 0.6}}, {"line": "In 3d of atom 18", "is": "the most changed metal within 4 Å", "neighbours": "O at 2.12, 2.12, 2.14, 2.14 and 2.16 Å; nearest metal Zn at 3.07 Å", "from_the_defect_Å": 2.2, "in_the_perfect_film": "O at 2.09, 2.17, 2.18, 2.20, 2.20 and 2.21 Å; nearest metal Ga at 2.99 Å", "moved_from_there_Å": 0.13, "initial-state_shift_in_r²SCAN_eV": 0.33, "of_which_the_change_from_the_perfect_film_eV": 0.73, "shift_with_the_hole_eV": {"r²SCAN": 0.33, "LAK": 0.36, "HSE06": 0.32}}], "other_atoms_within_4_Å": {"columns": "the atom (and its neighbours), its distance from the defect in Å, its initial-state shift in r²SCAN, and the change in that from the perfect film, in eV", "rows": ["O 139 (InGa2, was In2Ga2) 2.13 0.58 0.15", "Ga 44 (4 O, was 5 O) 2.32 0.26 0.41", "In 5 (5 O) 2.62 0.39 0.45", "O 84 (InGa2) 2.70 0.39 0.25", "O 116 (In3) 2.86 0.36 0.39", "O 121 (In3) 2.91 -0.19 0.34", "O 90 (In3Zn) 2.99 0.15 0.24", "In 22 (5 O) 2.99 0.17 -0.08", "O 149 (In2Ga) 3.18 0.22 0.11", "O 87 (In3) 3.20 -0.38 -0.23", "O 108 (In2GaZn) 3.33 0.29 -0.09", "Ga 59 (4 O) 3.37 0.12 -0.03", "In 23 (5 O) 3.62 0.10 -0.07", "O 95 (In3, was In3Ga) 3.63 -0.52 -0.21", "O 140 (In2Ga2) 3.64 0.97 0.26", "Ga 53 (4 O) 3.66 0.21 0.16", "Zn 71 (4 O) 3.79 0.29 0.24", "In 16 (5 O) 3.96 0.08 -0.14"]}, "initial-state_shifts_in_r²SCAN_of_the_cell's_101_O": {"mean_change_from_the_perfect_film_of_the_11_within_4_Å_eV": 0.17, "greatest_eV": {"here": 1.13, "at_the_same_sites_in_the_perfect_film": 1.12}, "number_over_+0.8_eV": {"here": 3, "at_the_same_sites_in_the_perfect_film": 1}}, "rough_addition_to_the_shifts_beside_the_defect_if_it_were_alone,_with_no_background_or_free_carriers,_as_a_point_charge_in_the_film's_calculated_static_permittivity_eV": 0.37, "mean_seconds_for_one_hole_on_16_vCPUs,_with_the_last_two_starting_from_r²SCAN's_orbitals": {"the start in PBEsol": 272, "r²SCAN": 450, "LAK": 575, "HSE06": 2749}, "run_times": ["r²SCAN ground state, with core levels and field gradients, in VASP, 2 runs (173 to 174 atoms): 734 to 830 s each on 16 vCPUs (AMD EPYC).", "single points with a core hole in r²SCAN, then LAK, then HSE06, in VASP, 2 runs (173 atoms): 2,908 to 5,188 s each on 16 vCPUs (AMD EPYC, Intel Xeon).", "LAK ground state, with core levels and field gradients, in VASP (173 atoms): 846 s on 16 vCPUs (AMD EPYC).", "HSE06 ground state, with core levels and field gradients, in VASP (173 atoms): 3,327 s on 16 vCPUs (Intel Xeon)."]}